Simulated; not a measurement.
{"formula": "Ag2PbGaF8", "space_group": "P2/m", "property": "magnetic ground state among collinear orders", "method": {"name": "r²SCAN", "program": "dft", "known_error": "On insulators without a U in our tests, it told rightly whether a magnet has a net moment or is an antiferromagnet in 124 of 135, missed measured ordered moments by 0.4 μB on average, and gave an order to 9 of 22 that really have none. Its competing phases and elements may have used any of our builds. Put on one zero, their energies agreed within 0.13 meV per atom in nine of ten, but about one magnetic run in fifty ended in another state."}, "notes": ["The moments are spins alone, and a site's is that within a sphere whose radius is about 0.4 of its atom's shortest bond.", "A label such as F1 counts that element's sites, in the structure's order.", "The values with spin–orbit coupling rest on a further run, with no atom moved and the spins started along c. All the others leave it out."], "caution": "Some of these results are doubtful; see the notes after them.", "values": {"magnetic_order": "antiferromagnetic", "kind_of_order_is_decided_in_this_method": false, "net_moment_μB_per_formula_unit": 0.0, "site_moments_μB": {"Ag": [0.32, -0.32], "F1": [0.11, -0.11]}, "with_spin_orbit": {"sizes_of_spin_moments_μB": {"Ag": 0.31}}, "without_it_on_the_same_k_points": {"sizes_of_spin_moments_μB": {"Ag": 0.32}}, "list_of_orders": [{"order": "the ground state's order (spins opposed in all of the Ag–Ag pairs at 3.38 Å, all at 4.64 Å and all at 5.31 Å)", "energy_meV_per_magnetic_atom": -0.3}, {"order": "spins opposed in all of the Ag–Ag pairs at 3.38 Å, none at 4.64 Å and all at 5.31 Å", "energy_meV_per_magnetic_atom": -0.3}, {"order": "spins opposed in all of the Ag–Ag pairs at 3.38 Å, all at 4.64 Å and none at 5.31 Å", "energy_meV_per_magnetic_atom": -0.1}, {"order": "spins opposed in none of the Ag–Ag pairs at 3.38 Å, none at 4.64 Å and all at 5.31 Å", "energy_meV_per_magnetic_atom": -0.1}, {"order": "parallel spins", "energy_meV_per_magnetic_atom": 0}]}, "structure": {"cell": {"a": 4.644, "b": 7.071, "c": 5.306, "beta": 96.22}, "sites": [["Ag", "2i", 0, 0.2612, 0], ["Pb", "1g", 0.5, 0, 0.5], ["Ga", "1h", 0.5, 0.5, 0.5], ["F", "2m", 0.031, 0, 0.2396], ["F", "2n", 0.1447, 0.5, 0.2766], ["F", "4o", 0.3807, 0.3028, 0.7077]], "relaxed_in": "r²SCAN", "starting_structure": "a calculated one from the Alexandria database"}, "ground_state": {"method": "r²SCAN", "program": "dft", "energy_above_hull_meV_per_atom": 55}, "notes_on_the_results": {"notes": ["By their coarse meshes of k-points, the list's energies can be several meV off.", "The lowest orders that were compared lie within 1 meV per magnetic atom of each other, so in this method the crystal would order only below about 10 K, if at all, unless other pairs of spins couple more strongly.", "The magnetic order is undecided, since the lowest states are too close to rank with confidence. One of them has a net moment of 1.0 μB per formula unit, and the values are for another. Spins are opposed in all of the Ag–Ag pairs at 3.38 Å and in none at 3.69 Å. The spins form (1 1 −1) layers 1.7 Å apart, two up and two down.", "This is the lowest state found from 23 collinear starts. The list's distances and energies, per Ag, are from rougher runs with fewer k-points, on the structure relaxed from parallel spins. With the full k-points, and relaxed only where that promised a gain, this state lies 0.3 meV per Ag below parallel spins. Relaxing this order promised next to no gain, so its structure is the one to which the parallel start relaxed. The gap depends on the order: in r²SCAN and on the same k-points, another state, with a net moment of 1.0 μB per formula unit, has a gap that is 0.25 eV narrower. In the rougher runs, an opposed order at −0.3 meV per Ag has a gap in r²SCAN that is 0.30 eV wider than parallel spins'. The list leaves out further states, from −0.1 up.", "Without a U, the gap in r²SCAN of a compound with moments on an open d shell can be several times too narrow."]}}